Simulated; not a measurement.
{"formula": "Nb2IrZn", "space_group": "Pmmm", "property": "Mössbauer parameters", "of": {"nucleus": "193Ir"}, "method": {"name": "r²SCAN", "program": "dft", "known_error": "These runs use's own PAW data, which differ from the ground state's."}, "notes": ["Spin–orbit coupling is left out, which can move the gradients at and beside Ir. In our tests it moved some heavy elements' by next to nothing, and Bi's in Bi₂Se₃ by over half.", "Where the asymmetry is near 1, the signs and Vzz's axis say little."], "values": {"sites": {"Ir": {"isomer_shift_mm_per_s": 0.98, "quadrupole_splitting_mm_per_s": -2.26, "Vzz_1e21_V_per_m2": -13.2, "asymmetry": 0.84, "Vzz_axis": "along b"}}}, "structure": {"cell": {"a": 2.85, "b": 4.021, "c": 5.514}, "sites": [["Nb", "2q", 0, 0, 0.2442], ["Ir", "1f", 0.5, 0.5, 0], ["Zn", "1h", 0.5, 0.5, 0.5]], "relaxed_in": "r²SCAN", "starting_structure": "a calculated one from the Alexandria database"}, "ground_state": {"method": "r²SCAN", "program": "dft", "energy_above_hull_meV_per_atom": 73, "magnetic_order": "none"}, "notes_on_the_results": {"notes": ["The parameters are for atoms at rest. Velocities are for the γ ray of 73 keV. The splitting has the sign of eQVzz, for the ground level's tabulated quadrupole moment Q of +751 mb (Stone, IAEA, INDC(NDS)-0833, 2021).", "By Löwdin's projections in the DFT code, Ir's d orbitals hold 7.98 electrons, and dxy + dx²−y² − (dxz + dyz)/2 − dz² is +0.06, with z along the axis of Vzz. These counts move charge from anions to cations, so they compare only between sites with like neighbours, and to about 0.03 electron. A positive imbalance makes Vzz more positive, but uneven p orbitals, which aren't counted, often outweigh it.", "The isomer shift is against Ir metal, from the density at the nucleus by a straight line that is fitted to the measured shifts of 7 sites. So few sites make the known error itself unsure, and five of them are complex ions, which we calculated in salts of our own choice."]}, "run_times": {"this_property": ["r²SCAN single point with electric field gradients (4 atoms, 15,680 k-points): 3.0 min on 4 vCPUs (Intel Xeon).", "r²SCAN single point with electric field gradients on a coarser k-mesh as a check (4 atoms, 6,160 k-points): 42 s on 4 vCPUs (Intel Xeon).", "r²SCAN single point (4 atoms, 3,264 k-points): 57 s on 4 vCPUs (Intel Xeon).", "Together these used 19 vCPU-minutes."]}}